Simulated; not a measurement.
{"formula": "Ag2PtF8", "space_group": "C2/m", "property": "effective masses", "method": {"name": "r²SCAN without spin–orbit coupling or phonons, as the bare bands' conductivity masses, averaged over each edge's carriers at 300 K", "program": "The DFT code and BoltzTraP2 26.3.1", "known_error": "We have no test on magnets or on bands as narrow as its electrons' and holes', whose masses depend strongly on the functional, and whose real carriers often hop as small polarons."}, "notes": ["A carrier's mass is the harmonic mean over directions.", "The distance to the next band is the least at one k-point, among the states within 0.1 eV of the edge.", "The masses are averaged over magnetic domains.", "Spin–orbit coupling on its heavy atoms can change the masses markedly.", "The moments are held in their order, which a real crystal may have lost at 300 K. Another order, even of nearly the same energy, can halve or double a heavy mass.", "The remaining notes are on the crystal's structure and ground state.", "r²SCAN can choose the wrong magnetic order, or give one to a crystal that really has none."], "caution": "Some of these results are doubtful; see the notes after them.", "values": {"electron_mass_mₑ": 5.5, "electron_masses_by_direction_mₑ": {"at 16° from c": 3.0, "at 16° from the normal to the bc plane": 7.2, "along b": 13}, "electron_density_of_states_mass_mₑ": 5.9, "effective_density_of_conduction_states_at_300_K_per_cm3": 3.6e+20, "distance_to_the_next_conduction_band_of_its_spin_eV": 0.02, "hole_mass_mₑ": 5.9, "hole_masses_by_direction_mₑ": {"along c": 3.1, "along b": 6.5, "normal to the bc plane": 31}, "hole_density_of_states_mass_mₑ": 7.5, "effective_density_of_valence_states_at_300_K_per_cm3": 5.1e+20, "distance_to_the_next_valence_band_of_its_spin_eV": 0.01}, "structure": {"cell": {"a": 9.075, "b": 7.23, "c": 4.634, "beta": 83.16}, "sites": [["Ag", "4i", 0.3592, 0, 0.2701], ["Pt", "2a", 0, 0, 0], ["F", "4i", 0.126, 0, 0.3096], ["F", "4i", 0.415, 0, 0.754], ["F", "8j", 0.132, 0.1856, 0.809]], "relaxed_in": "r²SCAN", "starting_structure": "a calculated one from the Alexandria database"}, "ground_state": {"method": "r²SCAN", "program": "dft", "energy_above_hull_meV_per_atom": 42, "magnetic_order": "antiferromagnetic"}, "notes_on_the_results": {"notes": ["The gap of these bands, 0.43 eV, is well under HSE06's, 1.96, so their edges may be other states than the real ones, or have other shapes.", "The magnetic cell is twice as large as the crystal's primitive cell. That folds the bands, so the next band can be the same one, brought from another wavevector.", "The remaining notes are on the crystal's structure and ground state.", "Without a U, the gap in r²SCAN of a compound with moments on an open d shell can be several times too narrow."]}, "run_times": {"this_property": ["r²SCAN single point with band energies, 6 runs (22 atoms, 320 k-points, spin-polarised): from 53 s (bands at 1 k-point) to 96 s (bands at 320 k-points) on 16 vCPUs (AMD EPYC), summing to 7.9 min.", "BoltzTraP2, band interpolation and Boltzmann transport (22 atoms, 16 bands, 631 irreducible k-points): 13 s on 4 vCPUs (Intel Xeon).", "Together these used 2.1 vCPU-hours."]}}